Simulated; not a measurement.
{"series": "F atoms through sheets with one chalcogen vacancy in the upper face", "what_changes": "the sheet", "about": "These values are gathered from the members' own records, and the series may have further members that aren't given here. A pair of members is compared in the methods that have both. The methods disagree on it if two put it in opposite orders, each by more than any stated margin, and it's otherwise too close to tell if one is within that margin. Signs are counted likewise. A percentage is null where the mean size is within the margin. Agreement between methods doesn't show that they're right.", "quantities": [{"quantity": "the barrier for one neutral atom to pass through, from where it lands on the upper face (0 where it falls into the opening; a low one can hide a deep trap, as it leaves out the energy to get away), in eV", "methods_and_checks": ["Plane-wave PAW DFT in VASP 6.6.1, on a neutral, free-standing sheet. r²SCAN+rVV10 (in TaS₂ and NbS₂, rev-vdW-DF2) relaxed the minima and paths, which the learned potential PET-MAD-S 1.6 proposed, and the other functionals are single points at its structures. Energies are static, with no zero-point terms. This kind missed its only measured barrier: r²SCAN+rVV10 gives 4.2 eV for H through flat graphene, four times the 1.0 eV that one lab infers for it (Sun et al., arXiv:1912.09220), perhaps of another process. H's binding to graphene is within 3% of a value inferred from its lifetime on graphite, and Si's bond in graphene's vacancy within 4% of its imaged length. Six of seven observed sites or moments are right. The exception is H on h-BN, which is seen on B in a thin film, and here rests unbonded. Nothing is checked for the chalcogenides, or for a barrier at a defect. The search can miss a lower path or minimum. Two random cases that were searched again, harder and from another seed, gave the same within 1 meV, which is too few to say how often. The cell's size is still untested for atoms. The other functionals are at the main one's lattice constant, so part of their spread is strain. In graphene and h-BN, RPBE gains about 0.8 eV for each Å by which the sheet's bonds lengthen in all, which can be most of a low barrier, and rev-vdW-DF2 a third of that. "], "members": [{"member": "monolayer 1H-MoS₂", "note": "In r²SCAN+rVV10 the top lies 1.5 eV over the free atom, so a landed atom leaves the sheet more easily than it passes, unless leaving has as high a barrier, which wasn't calculated.", "r²SCAN+rVV10": 5.96, "HSE06+D3(BJ)": 6.01, "rev-vdW-DF2": 5.7, "RPBE+D3(0)": 5.83}, {"member": "monolayer 1H-WSe₂", "note": "In r²SCAN+rVV10 the top lies 0.8 eV over the free atom, so a landed atom leaves the sheet more easily than it passes, unless leaving has as high a barrier, which wasn't calculated.", "r²SCAN+rVV10": 5.07, "HSE06+D3(BJ)": 5.28, "rev-vdW-DF2": 4.74, "RPBE+D3(0)": 4.83}, {"member": "monolayer 1H-WS₂", "note": "In r²SCAN+rVV10 the top lies 2.0 eV over the free atom, so a landed atom leaves the sheet more easily than it passes, unless leaving has as high a barrier, which wasn't calculated.", "r²SCAN+rVV10": 6.16, "HSE06+D3(BJ)": 6.42, "rev-vdW-DF2": 5.81, "RPBE+D3(0)": 6.05}], "agreement": {"margin": 0.1, "all methods": {"on_each_member's_sign": {"agree": 3, "disagree": 0}, "on_each_pair's_order": {"agree": 3, "disagree": 0}}, "HSE06+D3(BJ) against r²SCAN+rVV10": {"on_each_member's_sign": {"agree": 3, "disagree": 0}, "on_each_pair's_order": {"agree": 3, "disagree": 0}, "mean_difference": 0.173, "mean_absolute_difference_as_percent_of_the_mean_size": 3.0, "mean_absolute_difference_in_changes_between_members_as_percent_of_their_mean_size": 19.3}, "rev-vdW-DF2 against r²SCAN+rVV10": {"on_each_member's_sign": {"agree": 3, "disagree": 0}, "on_each_pair's_order": {"agree": 3, "disagree": 0}, "mean_difference": -0.313, "mean_absolute_difference_as_percent_of_the_mean_size": 5.5, "mean_absolute_difference_in_changes_between_members_as_percent_of_their_mean_size": 8.3}, "RPBE+D3(0) against r²SCAN+rVV10": {"on_each_member's_sign": {"agree": 3, "disagree": 0}, "on_each_pair's_order": {"agree": 3, "disagree": 0}, "mean_difference": -0.16, "mean_absolute_difference_as_percent_of_the_mean_size": 2.8, "mean_absolute_difference_in_changes_between_members_as_percent_of_their_mean_size": 11.9}}}, {"quantity": "the atom's binding energy in the deepest minimum that was found at the opening with the sheet's atoms in their places, from the free atom (positive where it binds), in eV", "methods_and_checks": ["Plane-wave PAW DFT in VASP 6.6.1, on a neutral, free-standing sheet. r²SCAN+rVV10 (in TaS₂ and NbS₂, rev-vdW-DF2) relaxed the minima and paths, which the learned potential PET-MAD-S 1.6 proposed, and the other functionals are single points at its structures. Energies are static, with no zero-point terms. This kind missed its only measured barrier: r²SCAN+rVV10 gives 4.2 eV for H through flat graphene, four times the 1.0 eV that one lab infers for it (Sun et al., arXiv:1912.09220), perhaps of another process. H's binding to graphene is within 3% of a value inferred from its lifetime on graphite, and Si's bond in graphene's vacancy within 4% of its imaged length. Six of seven observed sites or moments are right. The exception is H on h-BN, which is seen on B in a thin film, and here rests unbonded. Nothing is checked for the chalcogenides, or for a barrier at a defect. The search can miss a lower path or minimum. Two random cases that were searched again, harder and from another seed, gave the same within 1 meV, which is too few to say how often. The cell's size is still untested for atoms. The other functionals are at the main one's lattice constant, so part of their spread is strain. In graphene and h-BN, RPBE gains about 0.8 eV for each Å by which the sheet's bonds lengthen in all, which can be most of a low barrier, and rev-vdW-DF2 a third of that. "], "members": [{"member": "monolayer 1H-MoS₂", "r²SCAN+rVV10": 4.46, "HSE06+D3(BJ)": 4.27, "rev-vdW-DF2": 4.44, "RPBE+D3(0)": 3.97}, {"member": "monolayer 1H-WSe₂", "r²SCAN+rVV10": 4.25, "HSE06+D3(BJ)": 4.04, "rev-vdW-DF2": 4.26, "RPBE+D3(0)": 3.79}, {"member": "monolayer 1H-WS₂", "r²SCAN+rVV10": 4.16, "HSE06+D3(BJ)": 3.94, "rev-vdW-DF2": 4.19, "RPBE+D3(0)": 3.71}], "agreement": {"margin": 0.1, "all methods": {"on_each_member's_sign": {"agree": 3, "disagree": 0}, "on_each_pair's_order": {"agree": 2, "disagree": 0, "too_close_to_tell": 1}}, "HSE06+D3(BJ) against r²SCAN+rVV10": {"on_each_member's_sign": {"agree": 3, "disagree": 0}, "on_each_pair's_order": {"agree": 2, "disagree": 0, "too_close_to_tell": 1}, "mean_difference": -0.207, "mean_absolute_difference_as_percent_of_the_mean_size": 4.8, "mean_absolute_difference_in_changes_between_members_as_percent_of_their_mean_size": 10.0}, "rev-vdW-DF2 against r²SCAN+rVV10": {"on_each_member's_sign": {"agree": 3, "disagree": 0}, "on_each_pair's_order": {"agree": 2, "disagree": 0, "too_close_to_tell": 1}, "mean_difference": 0.00667, "mean_absolute_difference_as_percent_of_the_mean_size": 0.5, "mean_absolute_difference_in_changes_between_members_as_percent_of_their_mean_size": 16.7}, "RPBE+D3(0) against r²SCAN+rVV10": {"on_each_member's_sign": {"agree": 3, "disagree": 0}, "on_each_pair's_order": {"agree": 2, "disagree": 0, "too_close_to_tell": 1}, "mean_difference": -0.467, "mean_absolute_difference_as_percent_of_the_mean_size": 10.9, "mean_absolute_difference_in_changes_between_members_as_percent_of_their_mean_size": 13.3}}}]}